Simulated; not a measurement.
{"material": "monolayer PtS₂ on Tl(10-10)", "family": "contacts to monolayer semiconductors", "design": {"channel": "PtS2", "contact": "Tl", "face": "(10-10)"}, "system": "monolayer PtS₂ on Tl(10-10)", "channel": "PtS₂", "contact": "Tl", "contact_structure": "hcp", "contact_face": "(10-10)", "method": "One unstrained sheet on a slab of the contact, relaxed in r²SCAN+rVV10 by our DFT code, with 0.1 eV of Gaussian smearing, from a structure that the learned potential PET-MAD had chosen and relaxed. The Fermi level and the electrostatic potential are from r²SCAN+rVV10 single points in our DFT code. The work of separation is from r²SCAN+rVV10 single points on the whole and its two parts, in our DFT code. The free sheet's HSE06 band edges, from our DFT code, with corrections for spin–orbit coupling and the k-mesh from r²SCAN+rVV10 in VASP 6.6.1 (our patched build), are placed by the electrostatic potential at the sheet's innermost atoms. The values are the cells' weighted mean. The sheet can shift the work function even of this contact's underside, so that is taken from a single point on each bare slab, with the contact's atoms left in place, in r²SCAN+rVV10 in our DFT code. The change in the vacuum level is counted from that bare underside too, so it includes any change that the sheet makes by moving the contact's top atoms.", "check_against_measurements": {"summary": "Against published spectra of 18 monolayers on clean conductors (such as those of Bruix et al.), hole barriers were 0.20 eV off (root mean square, and 0.64 at worst), and the change from one channel to another 0.13 eV off, while three monolayer transistors' electron barriers (Xing et al. and Liu et al.) were 0.16 to 0.63 eV under the calculated ones. The change from one contact to another is much less sure: in those spectra it was 0.23 eV off, no better than predicting no change (0.20), and in devices, mostly of thicker flakes that were calculated as one sheet, it was 0.34 eV off against 0.42, a gain that rests on one laboratory's series, with only 5 of 14 large calculated changes measured at half their size or more. One more measured contact gave no result, as its relaxation didn't settle. A later comparison, with one spectrum each of MoSSe, WSSe, PtTe₂, phosphorene, arsenene and PbI₂ (such as that of Sakano et al.), was worse: their hole barriers were 0.38 eV off (0.73 for phosphorene), and a change of channel 0.41 eV, against 0.73 for predicting none. Beyond those, only the dichalcogenides of Mo and W, PtSe₂, InSe and GaSe were compared. The other properties, the metallic compounds and most of the other contacts weren't.", "properties": {"electron barrier": {"bar": "missed, with an error of 0.23 eV in a change of contact in spectra, against 0.20 for predicting no change, though it met the bar in devices and, over all the spectra, for a change of channel", "least_change_taken_as_resolved": "0.45 eV"}, "hole barrier": {"bar": "missed, with an error of 0.23 eV in a change of contact in spectra, against 0.20 for predicting no change, though it met the bar in devices and, over all the spectra, for a change of channel", "least_change_taken_as_resolved": "0.45 eV"}}, "failed": {"a barrier's change between two contacts, against spectra": "an error in a change of 0.23 eV, against a bar of 0.40 and 0.20 for predicting no change, though it beat that against devices"}}, "limits": "This is an ideal, clean and static contact to an undoped sheet, unlike a metal that is evaporated straight onto one. The free sheet's edges are moved rigidly, which leaves out the contact's screening of the gap and the mixing of their states. Barriers read from transistors can be far lower. Only pure Fe, Co and Ni have spin, and no charge density wave is looked for, though a contact's free top layer can relax into one. A thin slab's work function and the change in its vacuum level swing with its thickness, and the sheet can settle differently on each slab. Here the two slabs' changes are 0.06 eV apart (1.6% of the work function).", "definitions": "The electron barrier is the sheet's conduction edge less the Fermi level, and the hole barrier the Fermi level less its valence edge. The spacing is between the two facing planes of atoms. The work of separation parts the two without letting either relax.", "free_sheet": {"structure": "1T", "lattice_A": [3.523, 3.523], "ionisation_energy_eV": 6.964, "electron_affinity_eV": 4.313}, "values": {"electron_barrier_eV": 0.696, "hole_barrier_eV": 1.955, "work_function_of_slab_underside_eV": 3.612, "vacuum_level_change_on_adding_sheet_eV": 1.346, "rigid_work_of_separation_J_per_m2": 0.565, "spacing_between_outer_planes_A": 2.639}, "cells": [{"contact_thickness": "6 planes", "contact_strains": [0.038, -0.0265], "area_A2": 96.75, "weight": 0.5, "values": {"electron_barrier_eV": 0.714, "hole_barrier_eV": 1.936, "work_function_of_slab_underside_eV": 3.601, "vacuum_level_change_on_adding_sheet_eV": 1.374, "rigid_work_of_separation_J_per_m2": 0.592, "spacing_between_outer_planes_A": 2.662}, "largest_force_eV_per_A": 0.011, "structure_from_learned_potential": {"cell_A": [[3.523, 0.0, 0.0], [-1.762, 27.461, 0.0], [0.0, 0.0, 25.658]], "symbols": ["Pt", "S", "S", "Pt", "S", "S", "Pt", "S", "S", "Pt", "S", "S", "Pt", "S", "S", "Pt", "S", "S", "Pt", "S", "S", "Pt", "S", "S", "Pt", "S", "S", "Tl", "Tl", "Tl", "Tl", "Tl", "Tl", "Tl", "Tl", "Tl", "Tl", "Tl", "Tl", "Tl", "Tl", "Tl", "Tl", "Tl", "Tl", "Tl", "Tl", "Tl", "Tl", "Tl", "Tl", "Tl", "Tl", "Tl", "Tl", "Tl", "Tl"], "positions_A": [[0.689, 18.158, 17.381], [0.681, 20.181, 18.655], [2.448, 19.183, 16.13], [2.443, 21.203, 17.408], [2.447, 23.249, 18.658], [4.201, 22.23, 16.165], [0.687, 24.264, 17.396], [0.693, 26.298, 18.654], [2.447, 25.281, 16.139], [2.457, 27.312, 17.4], [2.47, 29.36, 18.643], [4.214, 28.331, 16.152], [0.71, 30.373, 17.38], [0.715, 32.411, 18.632], [2.469, 31.385, 16.125], [2.478, 33.421, 17.373], [2.481, 35.461, 18.619], [4.234, 34.433, 16.117], [0.719, 36.472, 17.357], [0.712, 38.508, 18.612], [2.478, 37.489, 16.107], [2.472, 39.521, 17.353], [2.462, 41.545, 18.621], [4.23, 40.542, 16.101], [0.7, 42.565, 17.371], [0.69, 44.599, 18.636], [2.459, 43.596, 16.131], [-1.378, 21.926, 13.455], [-1.092, 16.464, 13.434], [-0.772, 10.93, 13.437], [-0.41, 5.378, 13.416], [-0.025, -0.102, 13.427], [0.514, 19.203, 13.064], [0.821, 13.705, 13.091], [1.166, 8.157, 13.092], [1.517, 2.641, 13.04], [0.171, 24.644, 13.014], [0.352, 21.969, 10.437], [0.705, 16.477, 10.437], [1.057, 10.984, 10.437], [1.409, 5.492, 10.437], [1.762, 0.0, 10.437], [-1.233, 19.223, 10.015], [-0.881, 13.731, 10.015], [-0.528, 8.238, 10.015], [-0.176, 2.746, 10.015], [-1.586, 24.715, 10.015], [-1.409, 21.969, 7.537], [-1.057, 16.477, 7.537], [-0.705, 10.984, 7.537], [-0.352, 5.492, 7.537], [0.0, 0.0, 7.537], [0.528, 19.223, 7.0], [0.881, 13.731, 7.0], [1.233, 8.238, 7.0], [1.586, 2.746, 7.0], [0.176, 24.715, 7.0]]}, "structure_after_dft": {"cell_A": [[3.523, 0.0, 0.0], [-1.762, 27.461, 0.0], [0.0, 0.0, 25.658]], "symbols": ["Pt", "S", "S", "Pt", "S", "S", "Pt", "S", "S", "Pt", "S", "S", "Pt", "S", "S", "Pt", "S", "S", "Pt", "S", "S", "Pt", "S", "S", "Pt", "S", "S", "Tl", "Tl", "Tl", "Tl", "Tl", "Tl", "Tl", "Tl", "Tl", "Tl", "Tl", "Tl", "Tl", "Tl", "Tl", "Tl", "Tl", "Tl", "Tl", "Tl", "Tl", "Tl", "Tl", "Tl", "Tl", "Tl", "Tl", "Tl", "Tl", "Tl"], "positions_A": [[0.686, 18.166, 17.352], [0.679, 20.183, 18.627], [2.445, 19.186, 16.094], [2.443, 21.206, 17.383], [2.451, 23.248, 18.633], [4.203, 22.234, 16.13], [0.69, 24.273, 17.378], [0.698, 26.304, 18.638], [2.451, 25.29, 16.117], [2.462, 27.319, 17.385], [2.476, 29.362, 18.63], [4.222, 28.339, 16.13], [0.714, 30.382, 17.373], [0.719, 32.427, 18.612], [2.474, 31.392, 16.101], [2.482, 33.43, 17.349], [2.481, 35.464, 18.597], [4.241, 34.441, 16.085], [0.718, 36.48, 17.344], [0.711, 38.524, 18.584], [2.48, 37.494, 16.072], [2.471, 39.53, 17.325], [2.457, 41.546, 18.595], [4.23, 40.546, 16.062], [0.695, 42.569, 17.352], [0.687, 44.609, 18.606], [2.456, 43.597, 16.093], [-1.359, 21.912, 13.432], [-1.094, 16.504, 13.436], [-0.826, 10.989, 13.45], [-0.438, 5.396, 13.437], [0.017, -0.131, 13.426], [0.526, 19.221, 13.002], [0.794, 13.755, 13.01], [1.127, 8.192, 13.004], [1.561, 2.627, 12.983], [0.211, 24.627, 12.971], [0.352, 21.969, 10.535], [0.705, 16.477, 10.535], [1.057, 10.984, 10.535], [1.409, 5.492, 10.535], [1.762, 0.0, 10.535], [-1.233, 19.223, 9.968], [-0.881, 13.731, 9.968], [-0.528, 8.238, 9.968], [-0.176, 2.746, 9.968], [-1.586, 24.715, 9.968], [-1.409, 21.969, 7.624], [-1.057, 16.477, 7.624], [-0.705, 10.984, 7.624], [-0.352, 5.492, 7.624], [0.0, 0.0, 7.624], [0.528, 19.223, 7.072], [0.881, 13.731, 7.072], [1.233, 8.238, 7.072], [1.586, 2.746, 7.072], [0.176, 24.715, 7.072]]}}, {"contact_thickness": "8 planes", "contact_strains": [0.038, -0.0265], "area_A2": 96.75, "weight": 0.5, "values": {"electron_barrier_eV": 0.677, "hole_barrier_eV": 1.973, "work_function_of_slab_underside_eV": 3.624, "vacuum_level_change_on_adding_sheet_eV": 1.317, "rigid_work_of_separation_J_per_m2": 0.539, "spacing_between_outer_planes_A": 2.615}, "largest_force_eV_per_A": 0.016, "structure_from_learned_potential": {"cell_A": [[3.523, 0.0, 0.0], [-1.762, 27.461, 0.0], [0.0, 0.0, 28.78]], "symbols": ["Pt", "S", "S", "Pt", "S", "S", "Pt", "S", "S", "Pt", "S", "S", "Pt", "S", "S", "Pt", "S", "S", "Pt", "S", "S", "Pt", "S", "S", "Pt", "S", "S", "Tl", "Tl", "Tl", "Tl", "Tl", "Tl", "Tl", "Tl", "Tl", "Tl", "Tl", "Tl", "Tl", "Tl", "Tl", "Tl", "Tl", "Tl", "Tl", "Tl", "Tl", "Tl", "Tl", "Tl", "Tl", "Tl", "Tl", "Tl", "Tl", "Tl", "Tl", "Tl", "Tl", "Tl", "Tl", "Tl", "Tl", "Tl", "Tl", "Tl"], "positions_A": [[1.798, 1.604, 20.481], [1.797, 3.621, 21.762], [3.559, 2.634, 19.232], [3.56, 4.649, 20.52], [3.57, 6.689, 21.78], [5.32, 5.68, 19.283], [1.81, 7.709, 20.521], [1.814, 9.743, 21.78], [3.572, 8.724, 19.263], [3.577, 10.756, 20.524], [3.587, 12.81, 21.756], [5.334, 11.767, 19.272], [1.827, 13.816, 20.485], [1.825, 15.861, 21.725], [3.584, 14.82, 19.223], [3.587, 16.865, 20.462], [3.585, 18.905, 21.706], [5.341, 17.877, 19.204], [1.822, 19.917, 20.445], [1.812, 21.953, 21.7], [3.58, 20.934, 19.194], [3.572, 22.966, 20.442], [3.563, 24.987, 21.713], [5.33, 23.99, 19.188], [1.802, 26.01, 20.466], [1.798, 28.041, 21.734], [3.561, 27.044, 19.227], [-1.453, 21.834, 16.561], [-1.12, 16.295, 16.54], [-0.771, 10.83, 16.555], [-0.402, 5.388, 16.563], [-0.042, -0.089, 16.561], [0.474, 19.07, 16.193], [0.778, 13.572, 16.167], [1.149, 8.117, 16.157], [1.493, 2.667, 16.187], [0.116, 24.615, 16.194], [0.352, 21.969, 13.593], [0.705, 16.477, 13.593], [1.057, 10.984, 13.593], [1.409, 5.492, 13.593], [1.762, 0.0, 13.593], [-1.233, 19.223, 13.031], [-0.881, 13.731, 13.031], [-0.528, 8.238, 13.031], [-0.176, 2.746, 13.031], [-1.586, 24.715, 13.031], [-1.409, 21.969, 10.693], [-1.057, 16.477, 10.693], [-0.705, 10.984, 10.693], [-0.352, 5.492, 10.693], [0.0, 0.0, 10.693], [0.528, 19.223, 10.04], [0.881, 13.731, 10.04], [1.233, 8.238, 10.04], [1.586, 2.746, 10.04], [0.176, 24.715, 10.04], [0.352, 21.969, 7.74], [0.705, 16.477, 7.74], [1.057, 10.984, 7.74], [1.409, 5.492, 7.74], [1.762, 0.0, 7.74], [-1.233, 19.223, 7.0], [-0.881, 13.731, 7.0], [-0.528, 8.238, 7.0], [-0.176, 2.746, 7.0], [-1.586, 24.715, 7.0]]}, "structure_after_dft": {"cell_A": [[3.523, 0.0, 0.0], [-1.762, 27.461, 0.0], [0.0, 0.0, 28.78]], "symbols": ["Pt", "S", "S", "Pt", "S", "S", "Pt", "S", "S", "Pt", "S", "S", "Pt", "S", "S", "Pt", "S", "S", "Pt", "S", "S", "Pt", "S", "S", "Pt", "S", "S", "Tl", "Tl", "Tl", "Tl", "Tl", "Tl", "Tl", "Tl", "Tl", "Tl", "Tl", "Tl", "Tl", "Tl", "Tl", "Tl", "Tl", "Tl", "Tl", "Tl", "Tl", "Tl", "Tl", "Tl", "Tl", "Tl", "Tl", "Tl", "Tl", "Tl", "Tl", "Tl", "Tl", "Tl", "Tl", "Tl", "Tl", "Tl", "Tl", "Tl"], "positions_A": [[1.74, 1.641, 20.52], [1.727, 3.651, 21.806], [3.499, 2.666, 19.266], [3.49, 4.683, 20.568], [3.497, 6.725, 21.819], [5.248, 5.712, 19.32], [1.735, 7.747, 20.563], [1.737, 9.789, 21.812], [3.497, 8.759, 19.296], [3.502, 10.797, 20.554], [3.521, 12.84, 21.797], [5.259, 11.818, 19.3], [1.76, 13.856, 20.539], [1.767, 15.916, 21.759], [3.524, 14.857, 19.257], [3.53, 16.908, 20.49], [3.536, 18.936, 21.745], [5.288, 17.925, 19.23], [1.774, 19.955, 20.495], [1.769, 22.004, 21.725], [3.539, 20.963, 19.216], [3.528, 23.007, 20.464], [3.514, 25.009, 21.753], [5.286, 24.033, 19.211], [1.752, 26.045, 20.52], [1.743, 28.084, 21.774], [3.514, 27.071, 19.264], [-1.503, 21.997, 16.64], [-1.075, 16.364, 16.615], [-0.592, 10.829, 16.651], [-0.245, 5.457, 16.671], [-0.013, 0.072, 16.658], [0.473, 19.184, 15.951], [0.911, 13.613, 15.924], [1.336, 8.161, 15.884], [1.631, 2.776, 15.901], [0.132, 24.765, 15.934], [0.352, 21.969, 13.702], [0.705, 16.477, 13.702], [1.057, 10.984, 13.702], [1.409, 5.492, 13.702], [1.762, 0.0, 13.702], [-1.233, 19.223, 12.889], [-0.881, 13.731, 12.889], [-0.528, 8.238, 12.889], [-0.176, 2.746, 12.889], [-1.586, 24.715, 12.889], [-1.409, 21.969, 10.78], [-1.057, 16.477, 10.78], [-0.705, 10.984, 10.78], [-0.352, 5.492, 10.78], [0.0, 0.0, 10.78], [0.528, 19.223, 9.916], [0.881, 13.731, 9.916], [1.233, 8.238, 9.916], [1.586, 2.746, 9.916], [0.176, 24.715, 9.916], [0.352, 21.969, 7.842], [0.705, 16.477, 7.842], [1.057, 10.984, 7.842], [1.409, 5.492, 7.842], [1.762, 0.0, 7.842], [-1.233, 19.223, 6.945], [-0.881, 13.731, 6.945], [-0.528, 8.238, 6.945], [-0.176, 2.746, 6.945], [-1.586, 24.715, 6.945]]}}], "run_times": ["starting structure from the learned potential PET-MAD, 2 runs (57 to 67 atoms): 39 to 42 s each on 16 vCPUs (AMD EPYC).", "r²SCAN+rVV10 relaxation in our DFT code, 2 runs (57 to 67 atoms): 291 to 658 s each on 16 vCPUs (AMD EPYC).", "r²SCAN+rVV10 single point in our DFT code, 2 runs (57 to 67 atoms): 121 to 179 s each on 16 vCPUs (AMD EPYC).", "r²SCAN+rVV10 single points on the whole and its two parts in our DFT code, 2 runs (57 to 67 atoms): 135 to 249 s each on 16 vCPUs (AMD EPYC, Intel Xeon).", "single point in r²SCAN+rVV10, in our DFT code (30 atoms): 73 s on 8 vCPUs (AMD EPYC).", "single point in r²SCAN+rVV10, in our DFT code (40 atoms): 69 s on 16 vCPUs (Intel Xeon)."]}